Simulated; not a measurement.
{"formula": "NiIn5", "space_group": "Pmma", "property": "relaxed structure and formation energy", "method": {"name": "r²SCAN", "program": "dft", "known_error": "On alloys and other crystals with few anions or none in our tests, it missed measured formation enthalpies by 0.05 eV per atom and volumes by 1.5% on average. Its competing phases and elements may have used any of our builds. Put on one zero, their energies agreed within 0.13 meV per atom in nine of ten, but about one magnetic run in fifty ended in another state."}, "notes": ["A learned potential took the relaxation's first steps, and DFT finished it. No distortion of lower symmetry was looked for, except any that an order of spins or orbitals brings, so the crystal may be unstable against one.", "The hull is built from a list of measured and predicted phases of these elements, in the same method. Most of those were relaxed by a learned potential and then loosely by DFT, which in a few left the potential's cell as it was.", "In our tests the cohesive energies of 22 transition metals missed by 0.4 eV per atom on average, and a compound carries its elements' errors in proportion.", "The states at the Fermi level are averaged over about 0.1 eV.", "A label such as In1 counts that element's sites, in the structure's order.", "The formation energy is relative to ferromagnetic fcc Ni and tetragonal In."], "values": {"formation_energy_eV_per_atom": -0.072, "energy_above_hull_meV_per_atom": 38, "cohesive_energy_eV_per_atom": 2.85, "band_gap_eV": 0.0, "states_at_fermi_level_per_eV_per_atom": 0.36, "unenhanced_sommerfeld_coefficient_mJ_per_K2_per_mol_of_atoms": 0.85, "density_g_per_cm3": 7.87, "volume_Å3_per_atom": 22.24, "magnetic_order": "none", "dimensions_of_bonding": 3, "is_polar": false, "nearest_neighbours_Å": {"Ni–In": 2.59}, "neighbours": {"Ni": "9 In at 2.59 to 3.00 Å [tricapped trigonal prism]", "In1": "2 Ni at 2.59 Å (180° apart) and 8 In (4 at 3.09 and 4 at 3.15 Å)", "In2": "1 Ni at 2.69 Å and 10 In (4 at 3.21, 2 at 3.31 and 4 at 3.56 Å)", "In3": "2 Ni at 3.00 Å and 10 In at 3.09 to 3.40 Å [distorted cuboctahedron]", "In4": "2 Ni at 2.77 Å and 10 In at 3.02 to 3.56 Å"}, "lowest_mixture_of_other_formulas": [{"formula": "Ni3In7", "space_group": "Im-3m", "share_of_atoms": 0.556, "formation_energy_eV_per_atom": -0.183, "structure_is_from": "the Materials Project"}, {"formula": "In", "space_group": "Cmce", "share_of_atoms": 0.444, "formation_energy_eV_per_atom": -0.019, "lies_below_the_elements_reference": true, "structure_is_by_analogy": true}], "energy_above_that_mixture_meV_per_atom": 38}, "structure": {"cell": {"a": 8.617, "b": 4.198, "c": 7.38}, "sites": [["Ni", "2e", 0.25, 0, 0.1937], ["In", "2a", 0, 0, 0], ["In", "2e", 0.25, 0, 0.5579], ["In", "2f", 0.25, 0.5, 0.9042], ["In", "4j", 0.0645, 0.5, 0.3101]], "relaxed_in": "r²SCAN", "before_relaxation": {"source": "a calculated one from the Alexandria database", "space_group": "Pmma", "cell": {"a": 8.897, "b": 4.274, "c": 7.341}, "sites": [["Ni", "2e", 0.25, 0, 0.1939], ["In", "2a", 0, 0, 0], ["In", "2e", 0.25, 0, 0.5671], ["In", "2f", 0.25, 0.5, 0.9018], ["In", "4j", 0.0682, 0.5, 0.3105]]}}, "notes_on_the_results": {"notes": ["Another structure of this formula, one built by analogy with a form of NiGa₅, in space group I4/mcm, lies 13 meV per atom above the crystal.", "The relaxed crystal is itself among the listed phases, one from Alexandria.", "No lower state came from starting with parallel or opposed spins."]}, "run_times": {"relaxation_and_ground_state": ["The learned potential PET-OMat, first guess at the structure, which DFT may not use (12 atoms): 11 s on 4 vCPUs (Intel Xeon).", "r²SCAN single point, 9 runs (12 atoms): from 11 s (126 k-points, light settings) to 27 s (126 k-points, spin-polarised, light settings) on 4 vCPUs (AMD EPYC), summing to 2.5 min.", "r²SCAN single point, 4 runs (24 atoms, 72 k-points, spin-polarised, light settings): 10 to 16 s each on 16 vCPUs, summing to 53 s.", "r²SCAN relaxation, 2 runs (12 atoms): 13 s (144 k-points, 6 steps) and 21 s (320 k-points, 5 steps) on 16 vCPUs (Intel Xeon).", "r²SCAN single point with band energies (12 atoms, 168 k-points, bands at 170 k-points): 8 s on 16 vCPUs (AMD EPYC).", "Together these used 36 vCPU-minutes."]}}